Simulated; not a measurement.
{"formula": "NaPtF6", "space_group": "P312", "property": "band gap", "method": {"name": "HSE06, without phonons or spin–orbit coupling", "program": "dft", "known_error": "In our one test on a magnet of a 4d or 5d metal HSE06's gap was about 2 eV wider than the measured one, and in 44 magnetic insulators of 3d metals it missed by 0.7 eV on average."}, "notes": ["Whether the gap is direct is judged in the zone of the magnetic cell, which is twice as large as the crystal's primitive cell and folds its bands.", "HSE06 with spin–orbit coupling isn't set up here for magnets.", "Spin–orbit coupling, which is left out, may change this gap.", "The remaining notes are on the crystal's structure and ground state.", "The ground state's two gaps alone don't show whether spin–orbit coupling has inverted the bands.", "The magnetic orders were compared without spin–orbit coupling, which is strong on Pt, and can change which is lowest.", "r²SCAN can choose the wrong magnetic order, or give one to a crystal that really has none."], "caution": "The crystal's structure or ground state is in some doubt; see the notes after the results.", "structure": {"cell": {"a": 5.146, "c": 4.998}, "sites": [["Na", "1a", 0, 0, 0], ["Pt", "1d", "1/3", "2/3", 0.5], ["F", "6l", 0.0344, 0.3698, 0.2768]], "relaxed_in": "r²SCAN", "starting_structure": "a calculated one from the Alexandria database"}, "values": {"band_gap_eV": 1.51, "gap_type": "indirect", "least_direct_gap_eV": 1.64, "band_gap_with_spin_orbit_eV": null, "sizes_of_the_largest_moments_within_atomic_spheres_μB": {"Pt": 0.45}}, "ground_state": {"method": "r²SCAN", "program": "dft", "energy_above_hull_meV_per_atom": 0, "band_gap_eV": 0.08, "band_gap_with_spin_orbit_eV": 0.25, "magnetic_order": "antiferromagnetic"}, "notes_on_the_results": {"notes": ["The remaining notes are on the crystal's structure and ground state.", "The Pt ions lie on a symmetry axis and, by a rough count from the net moment, may have their d level partly filled. Uniform strains that split it led to no clearly lower state, but no run started from a Jahn–Teller distortion that alternates from ion to ion. So r²SCAN could have missed a gap that needs such a distortion, or an order of the orbitals or charges.", "Spin–orbit coupling takes the ground state's largest spin moment from 0.39 to 0.20 μB."]}, "run_times": {"this_property": ["HSE06 single point with band energies, 2 runs (16 atoms, 48 k-points, spin-polarised): 75 s (bands at 2 k-points) and 94 s (bands at 3 k-points) on 16 vCPUs (Intel Xeon)."]}}